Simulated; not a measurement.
{"formula": "ZrMnP", "space_group": "Pnma", "property": "surface energy and work function", "of": {"face": "(1 0 0)", "termination": "Zr, with Mn at 0.65 Å beneath it as cut"}, "method": {"name": "r²SCAN on a slab", "program": "dft", "known_error": "In our r²SCAN tests on four faces of Fe and Ni, work functions were 0.25 to 1.0 eV too low, and Fe's mean surface energy matched measurement; other magnets' are untested."}, "notes": ["The slab was started in the crystal's magnetic order, and no other was tried at the face.", "The surface stress is rough: in our test on one face of a metal, it went from 0.8 to 1.9 N/m with the mesh and the thickness.", "The moments are sizes, for each element's outermost atoms, however deep those lie. Each is within a sphere whose radius is about 0.4 of its atom's shortest bond, so a change in that bond at the face changes the value by that alone.", "The cut breaks 21.8 Zr–Mn (2.91 to 3.13 Å), 14.5 Zr–P (2.67 Å), 14.5 Zr–Zr (3.26 to 3.42 Å), 7.3 Mn–Mn (2.67 Å) and 7.3 Mn–P (2.44 Å) bonds per nm², for the two new faces together.", "The slab is bare and stoichiometric. A learned potential (PET-OMat) chose its cut and starting positions, from which r²SCAN relaxed it. A reconstruction may have been missed, and no other thickness was tried.", "The remaining notes are on the crystal's structure and ground state.", "r²SCAN can give a metal moments that are too large, or that the real one lacks, and can choose the wrong order."], "caution": "The crystal's structure or ground state is in some doubt; see the notes after the results.", "values": {"surface_energy_J_per_m2": 2.31, "work_function_eV": 3.32, "tensile_surface_stress_averaged_over_directions_N_per_m": 0.6, "outer_atoms_move_out_from_slab_middle_A": {"Zr": -0.12}, "moment_within_spheres_of_topmost_atoms_μB": {"Mn": 3.62}, "their_moment_within_spheres_in_the_crystal_μB": {"Mn": 2.49}}, "structure": {"cell": {"a": 6.451, "b": 3.631, "c": 7.586}, "sites": [["Zr", "4c", 0.033, 0.25, 0.1761], ["Mn", "4c", 0.1346, 0.25, 0.5598], ["P", "4c", 0.2652, 0.25, 0.8721]], "relaxed_in": "r²SCAN", "starting_structure": "a calculated one from the Materials Project", "slab": {"atoms": 24, "thickness_A": 12.9, "surface_cell": {"a": 3.63, "b": 7.59, "gamma": 90.0}}}, "ground_state": {"method": "r²SCAN", "program": "dft", "energy_above_hull_meV_per_atom": 0, "magnetic_order": "ferromagnetic", "kind_of_order_is_decided_in_this_method": false}, "notes_on_the_results": {"notes": ["The remaining notes are on the crystal's structure and ground state.", "Learned potentials relaxed some other structures of this formula and put them higher, and DFT didn't calculate them, so one may still be lower.", "The magnetic order is undecided, since the lowest states are too close to rank with confidence."]}, "run_times": {"this_property": ["The learned potential PET-OMat, first guess at the structure, which DFT may not use (12 atoms): 10 s on 4 vCPUs (AMD EPYC).", "The learned potential PET-OMat, screening and relaxations of candidate slabs, 3 runs (at most 96 atoms): from 46 s (1 face) to 3.6 min (13 faces) on 16 vCPUs (AMD EPYC), summing to 5.2 min.", "r²SCAN relaxation in a fixed cell, 4 runs (spin-polarised, cell with vacuum, 5 steps): from 51 s (24 atoms, 50 k-points) to 2.9 min (60 atoms, 20 k-points) on 16 vCPUs (AMD EPYC), summing to 6.2 min.", "r²SCAN single point, 6 runs (spin-polarised): from 28 s (12 atoms, 1,215 k-points) to 3.0 min (60 atoms, 48 k-points, cell with vacuum) on 16 vCPUs (AMD EPYC), summing to 7.2 min.", "r²SCAN single point (12 atoms, 1,296 k-points, spin-polarised): 3.8 min on 4 vCPUs (Intel Xeon Platinum 8488C).", "Together these used 5.2 vCPU-hours.", "These runs were for 4 cuts of its faces together."]}}